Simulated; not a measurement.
{"material": "amorphous SiO₂/largely crystalline HfO₂ with an oxide layer of 50% Ge and 50% Nb", "family": "dipole layers between amorphous silica and largely crystalline hafnia", "design": {"dopant": "Nb", "codopant": "Ge", "share": 50}, "added_cations_1e14_per_cm2": {"Ge": 3.63, "Nb": 3.63}, "method": "Learned potentials made this structure. NEP89 quenched the two films, and PET-MAD relaxed them, and then, with every mass set to 25 u, melted the middle of the stack at 5000 K, held it at 3200 K for 4.5 ps, cooled it to 1400 K in 9 ps and then to 100 K, and relaxed it. r²SCAN at 500 eV (PAW, Γ point, dipole correction) then relaxed it for up to 12 steps, towards 0.12 eV/Å. Atoms tagged 0 stayed where the potentials put them, and those tagged 2 moved as one body. The undoped stacks' and crystalline oxides' values were calculated beforehand in the DFT code, with the same PAW files. A threshold shift is the vacuum step of a blank, which is the same stack with a layer of HfO₂, less this stack's.", "check_against_measurements": "This method missed its check: for six elements, differences between mean shifts were 0.32 V off, where 0.25 was allowed and predicting no change gives 0.44. That supports a large change's direction, and not its size. The other quantities are unchecked. No measured shift was compared for Ge. No measured shift was compared for Nb.", "limits": "There is no silicon channel, gate metal or fixed charge, and the layer was put at the interface by hand. The potentials have no explicit long-range electrostatics. PET-MAD's energies favour large dipoles more than r²SCAN's do, so it probably exaggerates differences between layers. The slab's free faces can set its gap. The melt's height is fixed by an assumed volume for each oxide, which the added thickness mostly repeats.", "note": "This is one small glass. Its step scatters from glass to glass by 0.6 to 1.2 V, depending on the layer, so only the mean of many is a prediction. A state's shares are as the DFT code divides it among the atoms, and another division would give other shares.", "zero_of_the_shifts": "The blank only adds HfO₂ to HfO₂, which should shift nothing, yet its vacuum step lies 0.26 ± 0.05 V from that of the stack with no layer, for an unknown cause. So the zero of these shifts is unsure by about that much, and those from the blank were mostly more negative than the measured ones. This layer's mean shift is negative from the blank and positive from the stack with no layer, so the calculation doesn't show which way it moves a threshold.", "threshold_shift_of_all_cells_V": {"mean": -0.135, "standard_error": 0.064, "cells": 125, "mean_from_the_stack_with_no_layer": 0.124}, "r2SCAN": {"vacuum_step_hafnia_less_silica_eV": -1.326, "slab_gap_eV": 3.07, "highest_filled_state_shares": {"Si": 0.0, "O": 0.96, "Hf": 0.04, "Ge": 0.0, "Nb": 0.0}, "lowest_empty_state_shares": {"Si": 0.01, "O": 0.31, "Hf": 0.03, "Ge": 0.0, "Nb": 0.64}, "threshold_shift_V": -0.047, "largest_force_left_eV_per_angstrom": 0.054, "dopants": {"Ge": {"effective_coordination_number": 3.97, "oxygen_bond_angstrom": 1.762, "share_of_its_oxygens_on_Si": 0.38, "share_of_its_oxygens_on_Hf": 0.5}, "Nb": {"effective_coordination_number": 5.01, "oxygen_bond_angstrom": 1.946, "share_of_its_oxygens_on_Si": 0.3, "share_of_its_oxygens_on_Hf": 0.6}}, "Si_O_Si_bridges": 40, "oxygens_on_one_Si": 16, "O_O_bonds": 0}, "structure_from_the_learned_potentials": {"cell_angstrom": [10.5, 10.5, 29.0], "elements": "Si Si Si O Si O Si O O O O Si Si Si Si O O Si O Si Si O O Si O Si O O Si O O Si O Si O Si Si O Si Si Si O O O O O O O O Si O O O O Si O O O O O O O O O O O O O O O O O O Hf Hf O O O O O O O O O Hf O O O O O O O O Hf O O O Hf O Hf O O Hf O Hf Hf Hf O O O Hf O O Hf Hf O O Hf O O Hf Hf O O O Hf Hf O O Hf Hf O Hf O O O O Hf Hf O O Hf O O O O O O O O Ge O O O O O O Nb O Ge O Ge Nb Nb O O O O Ge Nb", "tags": "10111100011101110101110110100110100001000111000001010100100100000101011121111211211122212221211122121122112222222211222211212111121121211212122111111111111111111111111111", "positions_angstrom": [[1.48, 1.52, 13.144], [4.583, 10.281, 5.996], [4.505, 6.143, 10.441], [0.498, 0.618, 14.001], [0.308, 7.68, 14.543], [8.158, 3.789, 9.971], [7.96, 3.932, 8.381], [3.571, 0.845, 5.238], [2.392, 4.998, 7.5], [1.678, 9.299, 11.278], [5.702, 6.827, 9.558], [0.099, 9.06, 11.674], [2.43, 1.911, 5.755], [6.8, 5.694, 15.146], [4.412, 3.108, 10.316], [2.945, 0.658, 9.718], [4.439, 0.126, 7.598], [1.403, 3.71, 11.3], [9.932, 1.533, 7.254], [9.172, 4.773, 10.741], [8.6, 0.833, 11.157], [4.224, 6.723, 11.934], [4.771, 2.489, 8.776], [2.92, 10.336, 11.132], [4.998, 4.583, 10.536], [3.667, 1.329, 8.4], [3.141, 6.336, 9.602], [2.744, 3.464, 5.326], [8.448, 7.494, 6.552], [9.69, 10.375, 11.863], [3.497, 5.096, 14.376], [3.612, 7.319, 6.283], [7.816, 4.39, 14.971], [7.721, 10.218, 5.814], [0.664, 5.128, 5.634], [2.115, 6.365, 8.331], [6.062, 6.389, 8.021], [0.191, 4.282, 10.412], [2.249, 4.91, 5.875], [8.604, 1.15, 8.108], [9.87, 1.815, 5.65], [2.782, 3.329, 10.527], [4.451, 9.789, 11.338], [8.862, 6.199, 10.038], [9.361, 3.34, 5.313], [0.924, 1.578, 5.185], [7.606, 2.42, 7.923], [9.434, 7.773, 7.83], [8.337, 8.736, 5.512], [9.847, 7.234, 9.282], [4.711, 6.505, 7.161], [5.055, 2.087, 11.42], [7.852, 10.403, 7.427], [8.426, 2.091, 12.184], [9.651, 4.77, 6.056], [9.295, 4.494, 7.629], [0.705, 6.457, 9.019], [6.132, 10.405, 5.469], [3.072, 6.178, 5.226], [8.85, 4.736, 12.324], [4.128, 8.732, 5.696], [7.008, 7.414, 7.246], [8.808, 6.131, 5.722], [6.715, 4.896, 8.011], [2.352, 7.602, 7.292], [1.259, 4.526, 16.262], [8.712, 0.802, 5.071], [2.725, 0.761, 12.447], [2.51, 1.845, 7.382], [9.111, 1.034, 9.632], [10.003, 8.419, 10.334], [1.603, 4.772, 12.514], [8.705, 1.734, 23.856], [3.84, 3.568, 19.768], [8.984, 0.111, 19.625], [3.154, 10.469, 15.376], [6.62, 1.742, 16.837], [8.675, 3.485, 21.901], [2.611, 4.358, 18.539], [7.232, 9.982, 18.705], [1.021, 8.72, 23.929], [4.7, 1.583, 20.292], [3.381, 2.717, 16.574], [0.954, 1.582, 16.546], [4.83, 5.222, 22.386], [8.709, 8.726, 23.865], [8.672, 10.473, 21.909], [8.401, 5.049, 18.337], [5.95, 3.476, 22.089], [3.46, 1.727, 23.868], [8.678, 6.984, 21.9], [1.611, 9.48, 19.403], [0.705, 6.978, 22.1], [9.994, 5.434, 17.109], [9.792, 5.181, 20.395], [10.341, 3.524, 18.128], [3.461, 8.717, 23.856], [7.419, 6.975, 23.482], [6.109, 5.874, 13.692], [10.085, 5.23, 22.387], [5.837, 9.714, 16.115], [4.54, 8.648, 20.237], [7.414, 3.48, 23.482], [3.426, 6.956, 21.908], [8.876, 6.836, 19.656], [0.556, 8.553, 17.996], [10.085, 8.725, 22.399], [3.42, 10.479, 21.911], [3.421, 3.466, 21.902], [3.459, 5.213, 23.862], [10.086, 1.728, 22.394], [1.019, 1.728, 23.924], [1.016, 5.228, 23.92], [7.417, 10.477, 23.49], [3.21, 10.422, 19.777], [6.936, 7.274, 19.344], [0.698, 3.478, 22.103], [2.17, 10.474, 23.499], [6.27, 8.723, 23.913], [0.699, 10.475, 22.116], [8.988, 3.453, 19.698], [5.334, 3.317, 16.507], [6.264, 5.226, 23.911], [7.4, 7.029, 15.762], [8.706, 5.234, 23.852], [7.135, 8.376, 17.22], [5.983, 1.095, 18.7], [5.11, 7.68, 17.709], [5.317, 3.173, 18.473], [2.169, 6.97, 23.492], [3.902, 8.848, 16.341], [0.37, 6.529, 18.439], [4.829, 1.727, 22.392], [2.271, 8.187, 17.127], [6.267, 1.733, 23.915], [7.654, 1.901, 19.536], [9.675, 8.705, 20.14], [4.837, 8.721, 22.389], [10.04, 0.346, 15.73], [5.945, 10.477, 22.105], [4.32, 10.47, 18.128], [2.169, 3.474, 23.49], [5.951, 6.972, 22.091], [4.743, 5.51, 20.078], [8.184, 9.861, 15.857], [4.31, 7.795, 14.715], [10.449, 3.631, 14.242], [10.145, 6.301, 15.181], [2.324, 2.545, 14.132], [7.13, 0.16, 10.899], [5.166, 7.175, 19.445], [9.949, 10.379, 17.867], [6.264, 0.199, 13.422], [5.128, 2.034, 14.852], [8.497, 1.642, 14.882], [2.402, 1.904, 19.174], [10.051, 1.753, 20.255], [1.608, 5.058, 14.416], [0.778, 2.355, 11.959], [5.676, 0.47, 11.777], [5.697, 5.164, 16.21], [4.453, 6.452, 13.649], [6.806, 0.556, 15.19], [8.807, 3.335, 13.652], [8.978, 7.756, 17.745], [10.386, 8.192, 13.048], [1.768, 6.967, 14.283], [0.2, 8.875, 15.653], [3.415, 1.625, 15.157], [1.602, 2.887, 17.713]]}, "structure_after_r2SCAN": {"cell_angstrom": [10.5, 10.5, 29.0], "elements": "Si Si Si O Si O Si O O O O Si Si Si Si O O Si O Si Si O O Si O Si O O Si O O Si O Si O Si Si O Si Si Si O O O O O O O O Si O O O O Si O O O O O O O O O O O O O O O O O O Hf Hf O O O O O O O O O Hf O O O O O O O O Hf O O O Hf O Hf O O Hf O Hf Hf Hf O O O Hf O O Hf Hf O O Hf O O Hf Hf O O O Hf Hf O O Hf Hf O Hf O O O O Hf Hf O O Hf O O O O O O O O Ge O O O O O O Nb O Ge O Ge Nb Nb O O O O Ge Nb", "tags": "10111100011101110101110110100110100001000111000001010100100100000101011121111211211122212221211122121122112222222211222211212111121121211212122111111111111111111111111111", "positions_angstrom": [[1.752, 1.61, 13.084], [4.583, 10.281, 5.996], [4.538, 6.179, 10.407], [0.843, 0.636, 13.924], [0.667, 7.808, 14.436], [8.183, 3.841, 9.97], [7.96, 3.932, 8.381], [3.571, 0.845, 5.238], [2.392, 4.998, 7.5], [1.799, 9.337, 11.284], [5.728, 6.864, 9.534], [0.212, 9.133, 11.638], [2.43, 1.911, 5.755], [7.024, 5.842, 15.002], [4.472, 3.132, 10.298], [2.961, 0.641, 9.689], [4.439, 0.126, 7.598], [1.478, 3.759, 11.234], [9.932, 1.533, 7.254], [9.242, 4.806, 10.701], [8.714, 0.897, 11.124], [4.335, 6.854, 11.856], [4.771, 2.489, 8.776], [3.054, 10.337, 11.092], [5.023, 4.62, 10.53], [3.667, 1.329, 8.4], [3.154, 6.338, 9.592], [2.744, 3.464, 5.326], [8.448, 7.494, 6.552], [9.798, 10.443, 11.849], [3.767, 5.216, 14.164], [3.612, 7.319, 6.283], [7.771, 4.316, 14.871], [7.721, 10.218, 5.814], [0.664, 5.128, 5.634], [2.115, 6.365, 8.331], [6.062, 6.389, 8.021], [0.24, 4.266, 10.344], [2.249, 4.91, 5.875], [8.604, 1.15, 8.108], [9.87, 1.815, 5.65], [2.84, 3.32, 10.475], [4.596, 9.809, 11.244], [8.911, 6.256, 10.065], [9.361, 3.34, 5.313], [0.924, 1.578, 5.185], [7.606, 2.42, 7.923], [9.434, 7.773, 7.83], [8.337, 8.736, 5.512], [9.88, 7.286, 9.287], [4.711, 6.505, 7.161], [5.182, 2.13, 11.38], [7.852, 10.403, 7.427], [8.546, 2.163, 12.138], [9.651, 4.77, 6.056], [9.295, 4.494, 7.629], [0.716, 6.471, 9.025], [6.132, 10.405, 5.469], [3.072, 6.178, 5.226], [9.016, 4.788, 12.302], [4.128, 8.732, 5.696], [7.008, 7.414, 7.246], [8.808, 6.131, 5.722], [6.715, 4.896, 8.011], [2.352, 7.602, 7.292], [1.721, 4.661, 16.119], [8.712, 0.802, 5.071], [2.953, 0.841, 12.348], [2.51, 1.845, 7.382], [9.216, 1.089, 9.599], [10.097, 8.492, 10.303], [1.733, 4.874, 12.383], [9.266, 1.917, 23.674], [4.391, 3.763, 19.557], [9.46, 0.282, 19.481], [3.592, 10.637, 15.26], [7.04, 1.816, 16.593], [9.236, 3.668, 21.72], [3.101, 4.523, 18.394], [7.729, 10.134, 18.528], [1.581, 8.903, 23.747], [5.265, 1.773, 20.102], [3.871, 2.878, 16.377], [1.376, 1.728, 16.428], [5.39, 5.405, 22.204], [9.27, 8.91, 23.683], [9.233, 10.657, 21.728], [8.893, 5.188, 18.198], [6.51, 3.659, 21.907], [4.02, 1.91, 23.686], [9.239, 7.168, 21.718], [2.154, 9.657, 19.248], [1.266, 7.162, 21.918], [10.503, 5.58, 17.024], [10.313, 5.347, 20.227], [10.878, 3.698, 18.016], [4.022, 8.901, 23.674], [7.98, 7.159, 23.3], [6.389, 6.114, 13.539], [10.646, 5.414, 22.205], [6.287, 9.766, 15.947], [5.098, 8.831, 20.07], [7.974, 3.663, 23.3], [3.987, 7.139, 21.726], [9.394, 7.003, 19.512], [1.055, 8.697, 17.894], [10.646, 8.908, 22.217], [3.98, 10.662, 21.729], [3.981, 3.65, 21.72], [4.02, 5.396, 23.68], [10.647, 1.911, 22.212], [1.579, 1.912, 23.742], [1.577, 5.411, 23.738], [7.978, 10.661, 23.308], [3.738, 10.616, 19.612], [7.455, 7.432, 19.167], [1.258, 3.661, 21.921], [2.731, 10.657, 23.317], [6.831, 8.906, 23.732], [1.259, 10.658, 21.934], [9.505, 3.615, 19.54], [5.843, 3.497, 16.229], [6.825, 5.41, 23.729], [7.837, 7.047, 15.643], [9.267, 5.418, 23.671], [7.635, 8.477, 17.065], [6.492, 1.263, 18.487], [5.595, 7.842, 17.559], [5.81, 3.335, 18.201], [2.73, 7.153, 23.311], [4.326, 9.011, 16.227], [0.875, 6.686, 18.345], [5.389, 1.91, 22.21], [2.729, 8.279, 16.991], [6.827, 1.916, 23.733], [8.174, 2.066, 19.316], [10.209, 8.873, 19.959], [5.398, 8.905, 22.207], [10.427, 0.437, 15.655], [6.505, 10.66, 21.923], [4.824, 10.627, 17.952], [2.73, 3.657, 23.309], [6.512, 7.155, 21.909], [5.303, 5.674, 19.907], [8.608, 9.92, 15.692], [4.622, 7.963, 14.59], [10.623, 3.811, 14.257], [10.576, 6.394, 15.074], [2.633, 2.658, 14.006], [7.254, 0.229, 10.805], [5.684, 7.344, 19.28], [10.424, 10.506, 17.736], [6.485, 0.187, 13.301], [5.54, 2.171, 14.61], [8.882, 1.684, 14.748], [2.939, 2.055, 18.993], [10.565, 1.913, 20.08], [1.879, 5.204, 14.271], [0.902, 2.43, 11.988], [5.803, 0.504, 11.695], [5.851, 5.419, 16.04], [4.698, 6.611, 13.538], [7.178, 0.604, 15.004], [9.016, 3.391, 13.611], [9.486, 7.863, 17.576], [10.538, 8.271, 13.013], [2.105, 7.122, 14.06], [0.636, 8.978, 15.567], [3.834, 1.788, 14.965], [2.125, 3.027, 17.537]]}, "run_times": ["melt and quench of 2 cells with the learned potential PET-MAD, 64 runs (170 atoms): 2,487 to 5,472 s each on 4 vCPUs (AMD EPYC, Intel Xeon).", "r²SCAN relaxation, 128 runs (170 atoms): 121 to 1,749 s each on 16 vCPUs (AMD EPYC, Intel Xeon).", "HSE06 single point, 4 runs (170 atoms): 461 to 986 s each on 16 vCPUs (AMD EPYC, Intel Xeon)."]}